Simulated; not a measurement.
{"formula": "Rb3CuHg2Cl9", "space_group": "P-3m1", "property": "magnetic ground state among collinear orders", "method": {"name": "r²SCAN+rVV10", "program": "dft", "known_error": "On oxides and halides that come out as metals without a U in our tests, it told rightly whether a magnet has a net moment or is an antiferromagnet in 25 of 44, and gave moments to 32 of 38 that have no magnetic order. Its competing phases and elements may have used any of our builds. Put on one zero, their energies agreed within 0.13 meV per atom in nine of ten, but about one magnetic run in fifty ended in another state."}, "notes": ["The moments are spins alone, and a site's is that within a sphere whose radius is about 0.4 of its atom's shortest bond.", "A label such as Cl2 counts that element's sites, in the structure's order.", "The values with spin–orbit coupling rest on a further run, with no atom moved and the spins started along c. All the others leave it out.", "r²SCAN binds monovalent Cu in halides too weakly against divalent Cu and the metal, by 0.3 to 0.5 eV for each Cu atom in our tests against measurement. So it makes the real CuCl, CuBr and CuI unstable, and halides with less Cu too stable.", "Without a U, r²SCAN+rVV10 can turn an insulating oxide or halide with moments into a metal.", "r²SCAN+rVV10 can give a metal moments that are too large, or that the real one lacks, and can choose the wrong order."], "caution": "Some of these results are doubtful; see the notes after them.", "values": {"magnetic_order": "antiferromagnetic", "kind_of_order_is_decided_in_this_method": true, "net_moment_μB_per_formula_unit": 0.0, "site_moments_μB": {"Cu": [0.48, -0.48], "Cl2": [0.05, -0.05]}, "with_spin_orbit": {"sizes_of_spin_moments_μB": {"Cu": 0.47}}, "without_it_on_the_same_k_points": {"sizes_of_spin_moments_μB": {"Cu": 0.48}}, "list_of_orders": [{"order": "the ground state's order (spins opposed in none of the Cu–Cu pairs at 7.20 Å and all at 8.84 Å)", "energy_meV_per_magnetic_atom": -5.3}, {"order": "parallel spins", "energy_meV_per_magnetic_atom": 0}, {"order": "spins opposed in 1/3 of the Cu–Cu pairs at 7.20 Å and none at 8.84 Å", "energy_meV_per_magnetic_atom": 5.5}, {"order": "spins opposed in 2/3 of the Cu–Cu pairs at 7.20 Å and none at 8.84 Å", "energy_meV_per_magnetic_atom": 33}]}, "structure": {"cell": {"a": 7.199, "c": 8.845}, "sites": [["Rb", "1a", 0, 0, 0], ["Rb", "2d", "1/3", "2/3", 0.3334], ["Cu", "1b", 0, 0, 0.5], ["Hg", "2d", "1/3", "2/3", 0.8187], ["Cl", "3e", 0.5, 0, 0], ["Cl", "6i", 0.1583, 0.8417, 0.656]], "relaxed_in": "r²SCAN+rVV10", "starting_structure": "a calculated one from the Alexandria database"}, "ground_state": {"method": "r²SCAN+rVV10", "program": "dft", "energy_above_hull_meV_per_atom": 39}, "notes_on_the_results": {"notes": ["By their coarse meshes of k-points, the list's energies can be several meV off.", "Spins are parallel out to 7.20 Å, and opposed in all of the Cu–Cu pairs at 8.84 Å and in all at 11.40 Å. The spins form alternating (001) layers, 8.8 Å apart. With its spins parallel, the net moment is 1.00 μB per formula unit, which counts the spin outside the spheres too.", "This is the lowest state found from eight collinear starts. The list's distances and energies, per Cu, are from rougher runs with fewer k-points, on the structure relaxed from parallel spins. With the full k-points, and relaxed only where that promised a gain, this state lies 8.0 meV per Cu below parallel spins. Relaxing this order promised next to no gain, so its structure is the one to which the parallel start relaxed. The list leaves out further states, from +40 up.", "The Cu ions lie on a symmetry axis and, by a rough count from the net moment, may have their d level partly filled. Uniform strains that split it led to no clearly lower state, but no run started from a Jahn–Teller distortion that alternates from ion to ion. So r²SCAN+rVV10 could have missed a gap that needs such a distortion, or an order of the orbitals or charges."]}}